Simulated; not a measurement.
{"material": "amorphous As₁₃Ge₁₁Sb₅Te₇₁", "family": "infrared chalcogenide glasses", "design": {"base": "Te", "second": "As", "second_percent": 13, "third": "Sb", "third_percent": 5, "fourth": "Ge", "fourth_percent": 11}, "nominal_atomic_percent": {"As": 13.0, "Ge": 11.0, "Sb": 5.0, "Te": 71.0}, "method": "One cell of this glass, which learned potentials quenched from the melt and DFT then relaxed. One cell's values scatter about the glass's. The melts were cooled under a load, which was chosen to bring six trial glasses near their measured densities. So fast a quench leaves more disorder than a real glass has, and the composition may really crystallise or unmix. VASP then calculated the cells in r²SCAN+rVV10 at one k-point, without spin. A cell counts as relaxed if no force is over 0.15 eV/Å. A learned potential proposes how the ions follow a strain or a field, and directions in which it slides are pinned. That can leave one cell's modulus a fifth too high. The moduli are Voigt's averages, an upper bound. Neighbours are counted within 0.4 Å of the sum of their covalent radii but not across four-membered rings, and their means are over the atoms. The mean bond length averages each kind of bond's median. The formation energy is from the elements' crystals and molecules, whose runs had their own cutoff and k-meshes, with no correction. The electrons' responses are plain r²SCAN's. The spectrum is of independent electrons on a finer mesh, with the empty bands raised by HSE06's shift. Tauc's line is fitted where α is 100,000 to 400,000 per cm. The index is at 1550 nm, from that spectrum alone. The index leaves out the defects' absorption, below the Tauc gap or under 0.25 eV in r²SCAN. A nearly gapless cell's index can be a fifth from the others'.", "check_against_measurements": {"summary": "Against measurements on chalcogenide films and glasses, this method's mean error, and its root-mean-square error in a change, were: density 3% low and 4% (32 cases, and 1 with no value); Young's modulus 14% low and 20% (32 cases); index 7% high and 11% (18 cases); dielectric constant κ 4% high and 24% (8 cases, and 2 with no value); Tauc gap 22% low and 29% (27 cases). Over amorphous materials of all sorts, they were 1% high and 2% for 50 bond lengths, and 1% high and 13% for 53 coordination numbers. Between like materials the Tauc gap did no better than predicting no change. There were too few cases to judge dielectric constant κ. No formation energy or thermal conductivity was compared.", "properties": {"density": {"bar": "met", "least_change_taken_as_resolved": "10%"}, "Young's modulus": {"bar": "missed, with an error in a change of 20%, against a bar of 13% and 44% for predicting no change", "least_change_taken_as_resolved": "22%"}, "refractive index": {"bar": "missed, with an error in a change of 11%, against a bar of 3.5% and 22% for predicting no change", "least_change_taken_as_resolved": "13%"}, "mean bond length": {"bar": "missed, with an error in a change of 2.7% among films, against a bar of 2% and 22% for predicting no change", "least_change_taken_as_resolved": "4%"}, "mean coordination number": {"bar": "missed, with an error in a change of 13% (15% among films), against a bar of 10% and 69% for predicting no change", "least_change_taken_as_resolved": "17%"}}, "failed": {"Tauc gap, between like materials": "an error in a change of 29%, against a bar of 9% and 24% for predicting no change"}}, "atoms_in_the_cell": {"As": 13, "Ge": 11, "Sb": 5, "Te": 71}, "density_g_per_cm3": 5.482, "youngs_modulus_gpa": 15.393, "mean_coordination": 2.56, "mean_bond_length_angstrom": 2.729, "formation_energy_ev_per_atom": 0.088, "bulk_modulus_gpa": 15.243, "shear_modulus_gpa": 5.78, "failures": [], "structure_from_the_learned_potential": {"cubic_cell_side_angstrom": 14.9, "positions_angstrom": {"As": [[4.427, 10.324, 12.01], [11.111, 0.241, 12.651], [12.039, 1.744, 0.993], [4.031, 3.79, 13.701], [8.718, 7.707, 2.02], [13.299, 4.572, 3.135], [1.716, 6.639, 10.53], [14.465, 6.794, 11.749], [6.793, 4.633, 3.241], [12.817, 0.495, 6.847], [1.344, 8.765, 2.278], [7.081, 4.838, 14.244], [10.938, 2.398, 13.82]], "Ge": [[6.035, 6.344, 12.556], [13.127, 7.937, 5.028], [4.708, 8.076, 3.618], [10.508, 1.367, 4.26], [13.844, 8.377, 2.721], [6.808, 8.475, 9.676], [10.873, 11.138, 5.98], [14.208, 3.505, 10.247], [13.072, 14.335, 9.091], [1.115, 10.761, 13.733], [6.656, 6.811, 6.44]], "Sb": [[4.333, 9.926, 7.225], [1.993, 0.133, 7.113], [0.551, 2.027, 4.05], [12.298, 9.492, 14.211], [3.494, 14.778, 2.905]], "Te": [[8.869, 0.705, 14.086], [3.295, 2.161, 4.692], [8.166, 3.532, 12.199], [8.98, 8.159, 8.2], [7.121, 2.791, 5.111], [10.649, 14.299, 1.344], [10.205, 1.053, 10.293], [9.058, 12.592, 4.915], [8.753, 6.119, 4.163], [2.187, 3.903, 10.213], [3.765, 9.684, 14.587], [12.342, 14.472, 3.692], [1.773, 2.564, 12.966], [4.956, 1.344, 13.322], [3.395, 0.701, 9.78], [0.86, 11.332, 1.841], [9.816, 11.778, 8.299], [10.724, 2.061, 6.775], [2.126, 5.756, 1.261], [9.492, 10.242, 14.468], [6.89, 14.589, 7.797], [10.531, 5.889, 11.656], [0.312, 8.076, 13.923], [1.217, 13.418, 11.167], [13.33, 11.813, 5.513], [4.881, 6.97, 8.674], [13.42, 11.831, 13.164], [14.564, 14.354, 0.273], [0.958, 5.332, 3.73], [4.783, 5.602, 4.702], [8.944, 11.999, 12.294], [11.248, 8.735, 11.322], [4.824, 12.938, 12.249], [5.573, 13.66, 4.836], [12.623, 6.479, 1.462], [2.11, 13.617, 13.937], [8.022, 0.691, 3.562], [12.74, 10.609, 2.028], [3.987, 3.626, 1.429], [2.017, 10.608, 10.959], [14.752, 2.248, 7.28], [2.266, 8.774, 4.71], [6.86, 12.585, 14.092], [11.908, 12.121, 10.071], [7.413, 8.522, 12.218], [5.741, 0.911, 1.084], [14.276, 4.028, 13.048], [13.904, 0.906, 11.14], [3.408, 12.386, 6.065], [8.939, 11.65, 2.265], [5.342, 1.922, 8.208], [6.177, 7.741, 1.354], [6.133, 10.944, 9.118], [2.251, 4.749, 7.358], [10.528, 3.347, 2.484], [14.588, 9.465, 6.582], [6.255, 4.753, 10.494], [0.213, 6.482, 8.255], [9.329, 6.072, 0.021], [3.817, 11.641, 1.755], [1.332, 1.552, 1.265], [3.53, 6.938, 13.048], [13.71, 8.818, 10.101], [11.43, 4.94, 9.288], [6.398, 9.343, 5.3], [12.843, 5.401, 5.611], [10.658, 8.669, 5.195], [0.369, 12.987, 8.317], [0.87, 14.094, 4.449], [7.794, 14.568, 10.508], [9.035, 5.443, 7.769]]}}, "structure_relaxed_by_dft": {"cubic_cell_side_angstrom": 15.133, "positions_angstrom": {"As": [[4.32, 10.471, 12.082], [11.326, 0.314, 12.803], [12.181, 1.69, 1.08], [4.156, 3.56, 13.963], [8.442, 7.956, 2.115], [13.597, 4.74, 3.148], [1.601, 6.836, 10.571], [14.633, 6.908, 11.893], [6.989, 4.476, 3.56], [13.128, 0.528, 6.961], [1.295, 8.934, 2.179], [7.155, 4.933, 14.617], [10.982, 2.36, 14.143]], "Ge": [[5.977, 6.278, 12.809], [13.336, 8.17, 5.118], [4.766, 7.885, 3.838], [10.713, 1.351, 4.456], [14.03, 8.561, 2.782], [6.872, 8.523, 9.836], [11.105, 11.523, 5.831], [14.506, 3.597, 10.443], [13.375, 14.669, 9.215], [1.006, 11.097, 13.893], [6.855, 6.828, 6.645]], "Sb": [[4.385, 9.977, 7.367], [2.101, 0.265, 7.243], [0.525, 1.918, 3.969], [12.597, 9.706, 14.356], [3.569, 14.969, 2.958]], "Te": [[9.135, 0.467, 14.289], [3.276, 2.185, 4.64], [8.402, 3.716, 12.567], [9.093, 8.388, 8.403], [7.799, 3.033, 5.597], [10.959, 14.495, 1.415], [10.309, 1.197, 10.525], [8.996, 12.408, 4.559], [8.785, 6.293, 4.187], [2.225, 4.095, 10.405], [3.681, 9.839, 14.626], [12.62, 14.805, 3.802], [1.904, 2.337, 13.121], [5.464, 1.27, 14.073], [3.455, 1.098, 9.849], [0.864, 11.543, 1.811], [10.136, 12.51, 8.053], [11.273, 2.362, 6.826], [2.293, 5.934, 1.28], [9.658, 10.215, 14.296], [7.028, 14.894, 8.287], [10.42, 6.046, 11.967], [0.317, 8.316, 13.985], [1.214, 13.68, 11.244], [13.671, 11.977, 5.375], [5.026, 6.962, 8.809], [13.582, 12.105, 13.34], [14.752, 14.655, 0.214], [0.948, 5.528, 3.725], [4.945, 5.488, 5.004], [8.985, 12.185, 12.358], [11.429, 8.907, 11.587], [4.803, 13.056, 12.31], [5.465, 13.568, 4.684], [12.773, 6.662, 1.534], [2.015, 13.857, 14.066], [8.317, 0.282, 4.764], [12.9, 10.774, 2.012], [3.995, 3.689, 1.44], [1.849, 10.879, 11.14], [15.095, 2.25, 7.347], [2.443, 8.929, 4.53], [6.863, 12.756, 14.118], [12.101, 12.449, 9.978], [7.297, 8.498, 12.405], [6.076, 0.93, 1.611], [14.788, 4.059, 13.177], [14.146, 1.007, 11.291], [3.493, 12.493, 6.304], [9.173, 11.48, 1.746], [5.438, 1.997, 8.099], [5.908, 7.54, 1.507], [6.258, 11.005, 9.172], [2.243, 4.794, 7.55], [10.583, 3.213, 2.588], [14.829, 9.695, 6.642], [6.387, 4.623, 10.792], [0.144, 6.534, 8.276], [9.269, 6.392, 0.119], [3.749, 11.92, 1.481], [1.258, 1.648, 1.183], [3.499, 6.94, 13.219], [13.814, 8.84, 10.235], [11.585, 5.06, 9.711], [6.391, 9.341, 5.397], [13.014, 5.603, 5.578], [10.857, 8.943, 5.377], [0.413, 13.326, 8.364], [0.96, 14.317, 4.553], [7.832, 15.027, 10.92], [9.394, 5.684, 7.973]]}}, "run_times": ["melt and quench on a learned NEP in LAMMPS, and an anneal on PET-MAD-S 1.6, 6 runs (100 atoms): 784 to 818 s each on 4 vCPUs (AMD EPYC).", "r²SCAN+rVV10 relaxation in VASP, 6 runs (100 atoms): 1,223 to 3,285 s each on 16 vCPUs (AMD EPYC, Intel Xeon).", "a step, with no result, 3 runs: 114 to 13,659 s each on 16 vCPUs (AMD EPYC).", "r²SCAN+rVV10 elastic constants in VASP, 5 runs (100 atoms): 1,703 to 2,769 s each on 16 vCPUs (AMD EPYC).", "HSE06 levels in VASP, 3 runs (100 atoms): 295 to 334 s each on 16 vCPUs (AMD EPYC).", "r²SCAN optical spectrum in VASP, 3 runs (100 atoms): 784 to 1,262 s each on 16 vCPUs (AMD EPYC)."]}